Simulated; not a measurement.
{"reaction": "AsMe2F → AsMe2 + F", "what": "Loss of F from fluorodimethylarsine as a radical, in the gas", "ligands": {"Me": "methyl"}, "about": "Each species is calculated as one uncharged molecule in vacuum, in its lowest form found, whatever its form in a real solid, liquid or vapour. Molecules are chosen to fill series, and some have never been made.", "series": ["Loss of F from MMe2F as a radical, in the gas", "Loss of X from AsMe2X as a radical, in the gas", "Loss of F from AsFZ2 as a radical, in the gas"], "method": {"program": "The DFT code, in Gaussian basis sets, with all electrons and scalar relativity (X2C).", "structures": "Shapes, conformers and spins were searched with the learned potential OrbMol-v2. The lowest few of each spin were then relaxed in PBE0-D3(BJ), which also gave the harmonic vibrations. That used x2c-TZVPPall on C and H, and the energies' basis on other atoms.", "energies": "Single points on those structures, each with a search for lower electronic states, in x2c-TZVPPall (quadruple zeta from K on) with added diffuse functions, and with no counterpoise correction. Open shells are unrestricted, and so is a singlet where that lowers it. Each species has the spin that is lowest in ωB97M-V, which is the main method. ωB97M(2) is a double hybrid.", "CCSD(T)": "On restricted Hartree–Fock orbitals, in x2c-TZVPPall, plus MP2's change on going to x2c-QZVPPall with added diffuse functions. Hf to Hg instead have cc-pwCVTZ-PP and cc-pwCVQZ-PP, with core potentials. The valence is correlated, with any shells just under it, and the rest is frozen. It isn't extrapolated to a complete basis.", "thermal_terms": "An ideal gas at 1 bar, of rigid rotors with PBE0-D3(BJ)'s unscaled harmonic vibrations. The entropy of modes under about 100 cm⁻¹ is damped by Grimme's formula. Only one conformer counts, so entropies and free energies of floppy molecules are rough. All the methods share these terms, and the spin–orbit shift.", "charges_and_bond_orders": "Intrinsic charges and spin populations come from the DFT code's own form of intrinsic atomic orbitals, and bond orders are Wiberg–Mayer indices in similar orbitals.", "spin_orbit_coupling": "Only degenerate radicals' first-order lowering is counted, from their PBE0 orbitals, or for a free atom from the DFT code's built-in PBE atom."}, "check_against_measurements": "On 36 measured main-group bond enthalpies (nearly all to H, halogens or alkyls, and none of them to Ga or In), ωB97M-V is off by a mean of 10 kJ/mol (3.1%), and passes the marks that were set beforehand. Its changes between like molecules are 18% off, and 40 of the 40 clear ones have the right sign. The other methods' mean errors are PBE0-D3(BJ) 4.7% on 39, r²SCAN-D4 5.4% on 39, ωB97M(2) 3.3%, CCSD(T) 3.3% on 38. Cases that the two ωB97M functionals were probably fitted to don't count for those.", "check_of_the_search": "Of 139 random reactions that were searched again, with 2.5 times the effort and other random starts, 0 of 263 species and 2 of 32 saddles came out over 4 kJ/mol lower. The largest fall in a barrier was 41 kJ/mol (13%). The reaction enthalpies moved by a mean of 0.1 kJ/mol (0.04%). That leaves out 1 whose repeat hadn't ended.", "products_less_reactants": {"enthalpy_at_298_K_kJ_per_mol": {"ωB97M-V": 453.3, "PBE0-D3(BJ)": 441.0, "r²SCAN-D4": 449.3, "ωB97M(2)": 455.2, "CCSD(T)": 446.3}, "agreement": "The 5 values agree on its sign. They span 14 kJ/mol, or 3% of ωB97M-V's.", "its_parts_kJ_per_mol": {"ωB97M-V electronic energy": 459.3, "spin–orbit shift": -1.7, "PBE0-D3(BJ) zero-point energy": -8.0, "heating to 298 K": 3.7}, "PBE0-D3(BJ)_entropy_at_298_K_J_per_mol_K": 136, "ωB97M-V_Gibbs_energy_at_1_bar_kJ_per_mol": {"298 K": 413, "500 K": 385, "700 K": 358}, "D3(BJ)_dispersion's_part_of_PBE0's_value_kJ_per_mol": 2.4}, "the_broken_bond_in_PBE0-D3(BJ)": {"ligand": "F", "distances_Å": {"As–F": 1.765}, "bond_order": 0.66, "relaxed_force_constant_N_per_m": 368, "ligand's_intrinsic_charge_e": -0.55, "ligand's_Bader_charge_e": -0.71, "electronic_energy_to_part_the_unrelaxed_fragments_kJ_per_mol": 448, "their_relaxation_afterwards_kJ_per_mol": {"the rest": -1, "the ligand": 0}}, "ceilings_on_the_rate": {"method": "A rough ceiling, as no path was searched: the equilibrium constant, times the rate at which the two products would rejoin if every collision of hard spheres 5 Å across did so, and at most kT/h. A barrier to rejoining, a change of spin or the need to line up makes the real rate lower, perhaps by powers of ten. It's the forward rate alone, in the high-pressure limit, so a small molecule at a reactor's pressure can be far slower, and a surface far faster. The rates aren't checked against measurements, and an error of 10 kJ/mol changes one 8-fold at 300 °C. The methods share their entropies, whose error can be tenfold too, and isn't in the spread.", "200 °C": {"log10_of_the_rate_per_s": {"ωB97M-V": -33.0, "PBE0-D3(BJ)": -31.6, "r²SCAN-D4": -32.5, "ωB97M(2)": -33.2, "CCSD(T)": -32.2}, "spread_across_methods_in_powers_of_ten": 1.6, "in_ωB97M-V": {"set_by": "the products' parting", "ΔH_kJ_per_mol": 454, "log10_of_the_prefactor_of_exp(−ΔH/RT)_per_s": 17.1}}, "300 °C": {"log10_of_the_rate_per_s": {"ωB97M-V": -24.3, "PBE0-D3(BJ)": -23.2, "r²SCAN-D4": -23.9, "ωB97M(2)": -24.4, "CCSD(T)": -23.6}, "spread_across_methods_in_powers_of_ten": 1.3, "in_ωB97M-V": {"set_by": "the products' parting", "ΔH_kJ_per_mol": 454, "log10_of_the_prefactor_of_exp(−ΔH/RT)_per_s": 17.1}}, "400 °C": {"log10_of_the_rate_per_s": {"ωB97M-V": -18.2, "PBE0-D3(BJ)": -17.2, "r²SCAN-D4": -17.9, "ωB97M(2)": -18.3, "CCSD(T)": -17.6}, "spread_across_methods_in_powers_of_ten": 1.1, "in_ωB97M-V": {"set_by": "the products' parting", "ΔH_kJ_per_mol": 454, "log10_of_the_prefactor_of_exp(−ΔH/RT)_per_s": 17.0}}}, "species": [{"species": "AsMe2F", "name": "fluorodimethylarsine", "formula": "C2H6AsF", "spin": "singlet", "starts_relaxed": {"by the learned potential": 16, "by DFT, until clearly higher": 1}, "in_PBE0-D3(BJ)": {"bonds_to_the_centre": [{"ligand": "Me", "count": 2, "distances_Å": {"As–C": 1.95}, "bond_order": 0.97, "relaxed_force_constant_N_per_m": 252, "ligand's_intrinsic_charge_e": -0.18}, {"ligand": "F", "count": 1, "distances_Å": {"As–F": 1.765}, "bond_order": 0.66, "relaxed_force_constant_N_per_m": 368, "ligand's_intrinsic_charge_e": -0.55}], "angles_degrees": {"C–As–C": [97], "C–As–F": [96]}, "centre's_charge_e": {"intrinsic": 0.91, "Bader": 1.28}, "dipole_moment_D": 2.49, "highest_filled_level_eV": -7.21, "orbital_gap_eV": 6.77, "zero_point_energy_kJ_per_mol": 198.6, "entropy_at_298_K_J_per_mol_K": 332, "strongest_harmonic_infrared_bands_[cm⁻¹,km/mol]": [[593, 38], [643, 86], [823, 12], [909, 19], [1464, 19]], "atoms_Å": "As 0.000 0.000 0.000; C -1.258 -1.417 0.458; H -2.180 -1.297 -0.110; H -1.471 -1.383 1.526; H -0.801 -2.380 0.219; C -0.129 -0.205 -1.935; H -1.175 -0.224 -2.241; H 0.387 0.619 -2.424; H 0.354 -1.143 -2.217; F -1.162 1.324 0.120"}}, {"species": "AsMe2", "name": "dimethylarsenic", "formula": "C2H6As", "spin": "doublet", "⟨S²⟩_in_ωB97M-V": 0.753, "starts_relaxed": {"by the learned potential": 16, "by DFT, until clearly higher": 1}, "in_PBE0-D3(BJ)": {"bonds_to_the_centre": [{"ligand": "Me", "count": 2, "distances_Å": {"As–C": 1.963}, "bond_order": 1.01, "relaxed_force_constant_N_per_m": 243, "ligand's_intrinsic_charge_e": -0.17}], "angles_degrees": {"C–As–C": [96]}, "centre's_charge_e": {"intrinsic": 0.34, "Bader": 0.58}, "centre's_intrinsic_spin_population": 0.99, "dipole_moment_D": 1.13, "highest_filled_level_eV": -5.79, "orbital_gap_eV": 3.56, "zero_point_energy_kJ_per_mol": 190.6, "entropy_at_298_K_J_per_mol_K": 309, "strongest_harmonic_infrared_bands_[cm⁻¹,km/mol]": [[589, 31], [912, 22], [1459, 19], [3046, 22], [3156, 14]], "atoms_Å": "As 0.000 0.000 0.000; C 1.621 -0.310 -1.063; H 2.457 0.257 -0.650; H 1.878 -1.371 -1.050; H 1.450 0.003 -2.092; C 0.733 -0.680 1.690; H -0.020 -0.608 2.472; H 1.035 -1.723 1.577; H 1.607 -0.094 1.979"}}, {"species": "F", "name": "fluorine atom", "formula": "F", "smiles": "[F]", "spin": "doublet", "⟨S²⟩_in_ωB97M-V": 0.752}], "run_times": ["search over shapes, conformers and spins, with the learned potential OrbMol-v2, 2 runs (9 to 10 atoms): 18 to 33 s each on 4 vCPUs (AMD EPYC, Intel Xeon).", "PBE0-D3(BJ) relaxations and vibrations, in the DFT code, 3 runs (1 to 10 atoms): 4 to 104 s each on 4 vCPUs (AMD EPYC).", "single points in four functionals, with PBE0's charges and bond orders, in the DFT code, 3 runs (1 to 10 atoms): 3 to 77 s each on 4 vCPUs (AMD EPYC).", "CCSD(T) in a triple-zeta basis, and MP2 in a quadruple-zeta one, in the DFT code, 2 runs (9 to 10 atoms): 45 to 69 s each on 8 vCPUs (AMD EPYC).", "CCSD(T) in a triple-zeta basis, and MP2 in a quadruple-zeta one, in the DFT code (1 atoms): 4 s on 4 vCPUs (AMD EPYC).", "PBE0-D3(BJ) single points of the two unrelaxed fragments, in the DFT code (9 atoms): 7 s on 4 vCPUs (AMD EPYC)."]}